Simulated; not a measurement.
{"material": "amorphous SiO₂/largely crystalline HfO₂ with an oxide layer of 75% Lu and 25% Ba", "family": "dipole layers between amorphous silica and largely crystalline hafnia", "design": {"dopant": "Lu", "codopant": "Ba", "share": 25}, "added_cations_1e14_per_cm2": {"Ba": 1.81, "Lu": 5.44}, "method": "Learned potentials made this structure. NEP89 quenched the two films, and PET-MAD relaxed them, and then, with every mass set to 25 u, melted the middle of the stack at 5000 K, held it at 3200 K for 4.5 ps, cooled it to 1400 K in 9 ps and then to 100 K, and relaxed it. r²SCAN at 500 eV (PAW, Γ point, dipole correction) then relaxed it for up to 12 steps, towards 0.12 eV/Å. Atoms tagged 0 stayed where the potentials put them, and those tagged 2 moved as one body. The undoped stacks' and crystalline oxides' values were calculated beforehand in the DFT code, with the same PAW files. A threshold shift is the vacuum step of a blank, which is the same stack with a layer of HfO₂, less this stack's.", "check_against_measurements": "This method missed its check: for six elements, differences between mean shifts were 0.32 V off, where 0.25 was allowed and predicting no change gives 0.44. That supports a large change's direction, and not its size. The other quantities are unchecked. No measured shift was compared for Ba. No measured shift was compared for Lu.", "limits": "There is no silicon channel, gate metal or fixed charge, and the layer was put at the interface by hand. The potentials have no explicit long-range electrostatics. PET-MAD's energies favour large dipoles more than r²SCAN's do, so it probably exaggerates differences between layers. The slab's free faces can set its gap. The melt's height is fixed by an assumed volume for each oxide, which the added thickness mostly repeats.", "note": "This is one small glass. Its step scatters from glass to glass by 0.6 to 1.2 V, depending on the layer, so only the mean of many is a prediction. A state's shares are as the DFT code divides it among the atoms, and another division would give other shares.", "zero_of_the_shifts": "The blank only adds HfO₂ to HfO₂, which should shift nothing, yet its vacuum step lies 0.26 ± 0.05 V from that of the stack with no layer, for an unknown cause. So the zero of these shifts is unsure by about that much, and those from the blank were mostly more negative than the measured ones.", "threshold_shift_of_all_cells_V": {"mean": -0.548, "standard_error": 0.073, "cells": 128, "mean_from_the_stack_with_no_layer": -0.284}, "r2SCAN": {"vacuum_step_hafnia_less_silica_eV": -1.616, "slab_gap_eV": 3.449, "highest_filled_state_shares": {"O": 0.95, "Si": 0.04, "Hf": 0.0, "Lu": 0.0, "Ba": 0.01}, "lowest_empty_state_shares": {"O": 0.38, "Si": 0.0, "Hf": 0.61, "Lu": 0.0, "Ba": 0.0}, "threshold_shift_V": 0.096, "largest_force_left_eV_per_angstrom": 0.493, "dopants": {"Ba": {"effective_coordination_number": 4.77, "oxygen_bond_angstrom": 2.744, "share_of_its_oxygens_on_Si": 0.92, "share_of_its_oxygens_on_Hf": 0.23}, "Lu": {"effective_coordination_number": 5.0, "oxygen_bond_angstrom": 2.191, "share_of_its_oxygens_on_Si": 0.45, "share_of_its_oxygens_on_Hf": 0.59}}, "Si_O_Si_bridges": 39, "oxygens_on_one_Si": 18, "O_O_bonds": 0}, "structure_from_the_learned_potentials": {"cell_angstrom": [10.5, 10.5, 29.0], "elements": "O Si O Si O O O Si O O Si Si O O Si Si O Si O Si O O O O O O Si O O Si Si O Si O O O O O O O O O Si O Si Si Si Si O O O O O O O O Si Si O O O O Si Si O O Si O O O O Si O O Hf O Hf O O O O O O O Hf Hf O Hf O O O O O O O O O O O Hf O Hf O O O Hf Hf O Hf O Hf O O O O Hf O O O O O Hf Hf Hf O Hf O Hf O O O O O Hf Hf O Hf Hf Hf O Hf O Hf O O O O Lu Ba O O O O Lu O O Lu O Ba O Lu Lu Lu", "tags": "1001101011100111000101100011100111001000000110010111100010001011001111101211211111111112221221112222222121112221222121212221111122212112222111221111111111111111111", "positions_angstrom": [[5.546, 1.358, 12.06], [8.084, 5.656, 6.628], [2.458, 1.23, 7.824], [9.764, 5.008, 16.265], [4.304, 6.413, 9.993], [4.621, 7.228, 5.533], [2.389, 2.69, 9.981], [8.967, 0.831, 7.212], [2.057, 1.951, 15.402], [5.968, 8.368, 10.623], [2.878, 3.471, 11.402], [7.81, 8.662, 6.829], [7.625, 8.585, 8.462], [8.902, 6.992, 10.838], [5.072, 7.134, 11.264], [6.724, 9.288, 9.581], [8.011, 5.58, 8.256], [2.859, 3.557, 5.795], [8.404, 7.239, 6.301], [10.216, 7.216, 11.827], [5.014, 1.647, 7.271], [1.113, 7.379, 10.969], [9.59, 3.287, 12.631], [6.356, 9.006, 6.197], [0.539, 3.223, 7.992], [4.599, 8.04, 7.996], [5.79, 2.684, 11.184], [9.159, 4.563, 10.342], [5.892, 6.278, 12.284], [5.016, 5.669, 5.947], [3.93, 6.607, 8.422], [7.804, 10.286, 10.249], [1.161, 7.44, 9.255], [2.608, 2.542, 12.823], [9.648, 1.973, 6.264], [4.716, 5.544, 7.525], [8.885, 2.11, 10.303], [10.43, 6.488, 8.98], [6.643, 5.344, 5.863], [5.637, 10.237, 8.786], [2.336, 6.854, 8.18], [2.965, 3.714, 7.406], [6.07, 1.26, 8.418], [7.118, 3.456, 11.714], [3.169, 2.668, 14.419], [10.417, 3.417, 6.474], [4.815, 8.59, 6.467], [9.447, 10.136, 12.804], [9.85, 0.458, 8.507], [10.119, 0.12, 11.334], [9.841, 8.531, 12.777], [1.978, 4.719, 11.68], [3.857, 7.965, 12.067], [3.967, 4.629, 5.2], [7.546, 1.38, 7.77], [0.984, 8.976, 9.072], [3.813, 8.267, 13.671], [3.644, 0.997, 6.682], [3.87, 9.921, 6.252], [9.304, 4.615, 6.243], [4.481, 3.632, 11.314], [1.226, 3.705, 5.491], [9.031, 5.935, 9.538], [8.713, 3.358, 11.305], [8.76, 9.914, 6.424], [3.258, 1.998, 5.435], [9.2, 0.576, 10.03], [4.92, 9.462, 13.951], [5.939, 2.294, 9.627], [10.468, 6.222, 13.066], [3.151, 4.25, 14.818], [2.073, 2.758, 8.359], [5.097, 5.199, 16.739], [3.172, 9.072, 21.978], [6.131, 0.499, 13.749], [8.41, 4.075, 16.277], [1.42, 7.958, 22.264], [3.275, 7.316, 18.076], [4.931, 7.804, 20.209], [1.472, 1.98, 19.725], [0.527, 4.224, 15.578], [7.974, 0.233, 18.011], [4.628, 2.746, 20.107], [7.164, 0.976, 15.426], [3.47, 1.17, 19.634], [2.912, 6.072, 19.748], [1.278, 5.019, 20.027], [10.17, 0.045, 23.366], [8.419, 4.143, 23.793], [4.918, 4.142, 23.8], [10.132, 7.394, 18.151], [8.422, 1.337, 23.742], [1.422, 9.397, 23.79], [6.611, 7.971, 18.193], [10.303, 9.795, 18.978], [2.806, 4.704, 17.898], [10.169, 9.073, 21.977], [8.419, 9.395, 23.792], [4.92, 6.586, 23.743], [3.171, 5.292, 23.369], [10.167, 1.296, 21.782], [3.172, 0.042, 23.369], [1.417, 6.587, 23.735], [6.516, 2.935, 17.92], [1.416, 1.338, 23.739], [8.409, 3.5, 18.274], [10.142, 6.114, 19.67], [1.204, 9.756, 16.495], [6.67, 0.043, 23.369], [3.172, 3.823, 21.978], [8.418, 2.707, 22.267], [5.205, 0.157, 19.228], [6.666, 3.824, 21.979], [3.172, 1.296, 21.787], [4.92, 9.394, 23.796], [10.164, 1.158, 19.6], [6.665, 6.546, 21.787], [9.061, 9.008, 16.28], [6.668, 9.074, 21.977], [2.775, 9.81, 18.894], [10.17, 6.545, 21.782], [8.419, 7.958, 22.266], [6.668, 5.292, 23.371], [3.286, 5.898, 16.142], [4.937, 5.343, 19.595], [1.399, 8.483, 18.033], [9.377, 6.391, 15.582], [6.602, 6.596, 19.723], [1.423, 4.145, 23.792], [3.171, 6.546, 21.785], [4.923, 1.337, 23.745], [10.199, 4.762, 17.897], [8.421, 6.584, 23.736], [4.629, 8.897, 18.487], [4.736, 3.838, 18.265], [10.171, 3.821, 21.977], [4.92, 7.956, 22.268], [1.422, 2.707, 22.265], [10.171, 5.293, 23.366], [4.663, 9.853, 16.7], [8.568, 8.815, 18.222], [8.412, 7.693, 20.124], [4.919, 2.706, 22.269], [6.668, 1.298, 21.785], [2.387, 8.973, 14.031], [8.118, 5.21, 19.353], [8.703, 2.497, 20.028], [0.162, 8.122, 15.017], [6.769, 5.72, 14.521], [10.007, 2.04, 17.691], [10.183, 0.101, 14.157], [3.602, 2.116, 17.784], [7.865, 10.383, 12.955], [2.969, 10.451, 15.527], [1.434, 7.563, 20.046], [4.14, 7.03, 14.677], [9.215, 0.589, 16.034], [4.463, 1.696, 14.633], [2.351, 10.108, 10.642], [1.611, 7.1, 16.255], [0.726, 4.322, 13.346], [6.079, 0.918, 17.318], [1.464, 3.084, 17.299]]}, "structure_after_r2SCAN": {"cell_angstrom": [10.5, 10.5, 29.0], "elements": "O Si O Si O O O Si O O Si Si O O Si Si O Si O Si O O O O O O Si O O Si Si O Si O O O O O O O O O Si O Si Si Si Si O O O O O O O O Si Si O O O O Si Si O O Si O O O O Si O O Hf O Hf O O O O O O O Hf Hf O Hf O O O O O O O O O O O Hf O Hf O O O Hf Hf O Hf O Hf O O O O Hf O O O O O Hf Hf Hf O Hf O Hf O O O O O Hf Hf O Hf Hf Hf O Hf O Hf O O O O Lu Ba O O O O Lu O O Lu O Ba O Lu Lu Lu", "tags": "1001101011100111000101100011100111001000000110010111100010001011001111101211211111111112221221112222222121112221222121212221111122212112222111221111111111111111111", "positions_angstrom": [[5.506, 1.211, 11.949], [8.084, 5.656, 6.628], [2.458, 1.23, 7.824], [9.418, 4.552, 15.941], [4.3, 6.368, 9.966], [4.621, 7.228, 5.533], [2.414, 2.666, 9.94], [8.967, 0.831, 7.212], [1.859, 1.785, 15.157], [5.991, 8.331, 10.588], [2.876, 3.4, 11.348], [7.81, 8.662, 6.829], [7.625, 8.585, 8.462], [8.887, 7.098, 10.771], [5.091, 7.097, 11.2], [6.723, 9.294, 9.576], [8.011, 5.58, 8.256], [2.859, 3.557, 5.795], [8.404, 7.239, 6.301], [10.198, 7.284, 11.744], [5.014, 1.647, 7.271], [1.125, 7.375, 10.952], [9.551, 3.249, 12.579], [6.356, 9.006, 6.197], [0.539, 3.223, 7.992], [4.599, 8.04, 7.996], [5.758, 2.591, 11.174], [9.06, 4.642, 10.407], [5.92, 6.177, 12.145], [5.016, 5.669, 5.947], [3.93, 6.607, 8.422], [7.794, 10.313, 10.232], [1.167, 7.449, 9.228], [2.51, 2.313, 12.592], [9.648, 1.973, 6.264], [4.716, 5.544, 7.525], [8.856, 2.157, 10.226], [10.43, 6.488, 8.98], [6.643, 5.344, 5.863], [5.637, 10.237, 8.786], [2.336, 6.854, 8.18], [2.965, 3.714, 7.406], [6.07, 1.26, 8.418], [7.074, 3.361, 11.757], [3.014, 2.418, 14.188], [10.417, 3.417, 6.474], [4.815, 8.59, 6.467], [9.488, 10.224, 12.702], [9.85, 0.458, 8.507], [10.14, 0.164, 11.238], [9.888, 8.602, 12.717], [2.01, 4.676, 11.616], [3.874, 7.893, 12.004], [3.967, 4.629, 5.2], [7.546, 1.38, 7.77], [0.984, 8.976, 9.072], [3.998, 8.242, 13.603], [3.644, 0.997, 6.682], [3.87, 9.921, 6.252], [9.304, 4.615, 6.243], [4.48, 3.565, 11.383], [1.226, 3.705, 5.491], [9.008, 5.976, 9.527], [8.654, 3.357, 11.274], [8.76, 9.914, 6.424], [3.258, 1.998, 5.435], [9.177, 0.614, 9.985], [5.393, 9.064, 13.747], [5.931, 2.322, 9.601], [10.379, 6.25, 12.981], [2.941, 4.043, 14.491], [2.073, 2.758, 8.359], [4.852, 4.836, 16.451], [2.836, 8.628, 21.56], [6.105, 0.342, 13.659], [8.144, 3.545, 15.932], [1.084, 7.514, 21.846], [3.002, 6.955, 17.664], [4.562, 7.351, 19.784], [1.107, 1.524, 19.406], [0.283, 3.941, 15.326], [7.838, -0.147, 18.031], [4.283, 2.307, 19.697], [7.058, 0.741, 15.386], [3.108, 0.751, 19.256], [2.639, 5.686, 19.333], [0.98, 4.643, 19.605], [9.834, -0.399, 22.949], [8.083, 3.698, 23.375], [4.582, 3.698, 23.382], [9.811, 6.986, 17.696], [8.086, 0.892, 23.324], [1.086, 8.952, 23.372], [6.317, 7.597, 17.828], [10.099, 9.326, 18.626], [2.544, 4.376, 17.547], [9.833, 8.628, 21.559], [8.083, 8.95, 23.374], [4.584, 6.141, 23.325], [2.835, 4.848, 22.951], [9.831, 0.851, 21.364], [2.836, -0.403, 22.951], [1.081, 6.142, 23.318], [6.207, 2.547, 17.606], [1.08, 0.894, 23.321], [8.091, 3.103, 17.958], [9.836, 5.729, 19.264], [0.731, 9.355, 16.101], [6.334, -0.401, 22.951], [2.836, 3.378, 21.56], [8.082, 2.263, 21.849], [4.844, -0.319, 19.0], [6.33, 3.379, 21.561], [2.836, 0.851, 21.369], [4.584, 8.949, 23.378], [9.766, 0.684, 19.22], [6.329, 6.102, 21.369], [8.615, 8.711, 15.919], [6.332, 8.63, 21.559], [2.48, 9.51, 18.182], [9.834, 6.1, 21.364], [8.083, 7.514, 21.848], [6.332, 4.847, 22.953], [3.096, 5.656, 15.813], [4.638, 4.894, 19.236], [1.086, 8.08, 17.622], [8.923, 5.92, 15.298], [6.27, 6.17, 19.314], [1.087, 3.7, 23.374], [2.835, 6.101, 21.367], [4.587, 0.892, 23.327], [9.849, 4.368, 17.574], [8.085, 6.139, 23.318], [4.374, 8.498, 18.06], [4.413, 3.421, 17.884], [9.835, 3.376, 21.559], [4.584, 7.511, 21.85], [1.086, 2.262, 21.847], [9.835, 4.848, 22.948], [4.566, 9.561, 16.375], [8.282, 8.417, 17.879], [8.108, 7.27, 19.721], [4.583, 2.261, 21.851], [6.332, 0.853, 21.367], [2.749, 9.216, 13.9], [7.788, 4.818, 18.98], [8.356, 2.1, 19.676], [-0.328, 7.603, 14.822], [6.466, 5.133, 14.222], [9.75, 1.676, 17.384], [10.229, 0.348, 13.956], [3.215, 1.704, 17.427], [7.912, 10.422, 12.89], [2.647, 10.336, 15.663], [1.135, 7.177, 19.612], [4.022, 6.91, 14.56], [9.144, 0.273, 15.746], [4.343, 1.522, 14.472], [2.335, 10.048, 10.843], [1.313, 6.72, 15.853], [0.688, 4.312, 13.2], [5.987, 0.478, 17.208], [1.153, 2.809, 17.043]]}, "run_times": ["melt and quench of 2 cells with the learned potential PET-MAD, 64 runs (163 atoms): 1,997 to 6,034 s each on 4 vCPUs (AMD EPYC, Intel Xeon).", "r²SCAN relaxation, 128 runs (163 atoms): 150 to 2,032 s each on 16 vCPUs (AMD EPYC, Intel Xeon).", "HSE06 single point, 4 runs (163 atoms): 460 to 1,134 s each on 16 vCPUs (AMD EPYC, Intel Xeon)."]}